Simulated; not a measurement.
{"formula": "Ca(H2SO4)2(HSO4)2", "space_group": "P-1", "property": "effective masses", "method": {"name": "r²SCAN+rVV10 without spin–orbit coupling or phonons, as the bare bands' conductivity masses, averaged over each edge's carriers at 300 K", "program": "The DFT code and BoltzTraP2 26.3.1", "known_error": "We have no test on bands as narrow as its holes', whose masses depend strongly on the functional, and whose real carriers often hop as small polarons, while in our tests the electrons' masses of 12 semiconductors were 8% off HSE06's."}, "notes": ["A carrier's mass is the harmonic mean over directions.", "The distance to the next band is the least at one k-point, among the states within 0.1 eV of the edge.", "Values are capped at 50 mₑ. A heavier mass is only rough, and the interpolation's noise can make it far too light.", "Coordinates of k are in the reciprocal axes of the conventional cell.", "The remaining notes are on the crystal's structure and ground state.", "The gap in r²SCAN+rVV10 is typically 20 to 30% too narrow, by our tests."], "caution": "The crystal's structure or ground state is in some doubt; see the notes after the results.", "structure": {"cell": {"a": 5.262, "b": 7.854, "c": 8.13, "alpha": 88.18, "beta": 73.66, "gamma": 78.32}, "sites": [["Ca", "1a", 0, 0, 0], ["H", "2i", 0.2522, 0.0333, 0.4141], ["H", "2i", 0.2896, 0.4723, 0.6553], ["H", "2i", 0.3273, 0.5304, 0.1911], ["S", "2i", 0.0806, 0.3398, 0.26], ["S", "2i", 0.4697, 0.8205, 0.2481], ["O", "2i", 0.0325, 0.754, 0.8418], ["O", "2i", 0.1468, 0.5452, 0.6054], ["O", "2i", 0.2266, 0.464, 0.1349], ["O", "2i", 0.2594, 0.2406, 0.3489], ["O", "2i", 0.2732, 0.1276, 0.7744], ["O", "2i", 0.3482, 0.8738, 0.1101], ["O", "2i", 0.273, 0.9045, 0.4202], ["O", "2i", 0.4896, 0.6325, 0.2758]], "relaxed_in": "r²SCAN+rVV10", "starting_structure": "a calculated one from the Materials Project"}, "values": {"electron_mass_mₑ": 0.57, "electron_masses_by_direction_mₑ": {"at 17° from the normal to the ac plane": 0.55, "across that direction": 0.58}, "electron_density_of_states_mass_mₑ": 0.56, "effective_density_of_conduction_states_at_300_K_per_cm3": 1.1e+19, "conduction_bottom_at": "Γ", "distance_to_the_next_conduction_band_eV": 1.36, "hole_mass_mₑ": 9.7, "hole_masses_by_direction_mₑ": {"at 3° from a": 3.9, "at 19° from [01−1]": 28, "at 19° from [1−1−1]": "over 50"}, "hole_density_of_states_mass_mₑ": 12, "effective_density_of_valence_states_at_300_K_per_cm3": 9.8e+20, "valence_top_at": "zone-boundary point k = (0, 0, 0.5)", "distance_to_the_next_valence_band_eV": 0.04}, "ground_state": {"method": "r²SCAN+rVV10", "program": "dft", "energy_above_hull_meV_per_atom": 4, "magnetic_order": "none"}, "notes_on_the_results": {"notes": ["Holes, whose edge lies at the zone-boundary point k = (0, 0, 0.5): 3.85 mₑ at 3° from a, 27.8 at 19° from [01−1] and 80 at 19° from [1−1−1], with a harmonic mean of 9.73. Their density-of-states mass, with all bands and valleys, is 11.5 mₑ. At the edge's own wavevector, the next band lies 0.18 eV lower. Among the states within 0.1 eV of the edge, that vertical distance falls to about 0.04 eV.", "The remaining notes are on the crystal's structure and ground state.", "Learned potentials relaxed some other structures of this formula and put them higher, and DFT didn't calculate them, so one may still be lower."]}, "run_times": {"this_property": ["r²SCAN+rVV10 single point with band energies, 6 runs (27 atoms, 32 k-points): from 7 s (bands at 1 k-point) to 23 s (bands at 320 k-points) on 16 vCPUs (AMD EPYC), summing to 98 s.", "BoltzTraP2, band interpolation and Boltzmann transport (27 atoms, 7 bands, 610 irreducible k-points): 7 s on 4 vCPUs (AMD EPYC).", "Together these used 27 vCPU-minutes."]}}